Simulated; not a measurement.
{"material": "Pnma TiSi(210) on Fm-3m HfN(100)", "family": "joints between two conductors", "design": {"substrate": "HfN", "film": "TiSi", "fit": 1}, "method": "One abrupt interface between two stoichiometric slabs in vacuum, at 0 K, with the film strained to the substrate. Indices are on the axes of each space group's standard setting. Each crystal was relaxed beforehand in r²SCAN+rVV10 in VASP. The learned potential PET-MAD ranked its faces and endings, and with D3 chose the arrangement, and but for magnetic metals and some other magnets set the film's thinning and inner displacements and each slab's far face, which DFT holds as they are. r²SCAN+rVV10 in our DFT code (PAW, 480 eV, dipole correction) relaxed up to 6 Å on each side of the interface, and the same atoms of each slab alone, for up to three pairs of endings. The values are those of the pair with the highest work of separation less the cost of its two cuts, which is the potential's less what the bare slabs gain in DFT.", "check_against_measurements": {"summary": "The works were compared with published values for 30 pairs. The 6 pairs of solid elements, whose values rest on estimated surface energies, were 0.27 J/m² off (root mean square), but the 24 of a metal on a carbide, nitride or boride, mostly measured as liquid drops and then raised by 28% (the median by which the solid metals' calculated surface energies exceed their liquids' measured surface tensions), were 1.3 J/m² too high on average, and their differences hardly beat predicting none (1.15 against 1.26 J/m²). The work functions of 41 faces, nearly all of elements, were 0.31 eV off, and 0.11 eV too low on average. Works between other compounds, and the distance, are unchecked. About a fifth of the library was added after this comparison: most of its magnets, ordered alloys and semimetals, every crystal of over 24 atoms, and those with Pr, Nd or a noble gas.", "properties": {"work of separation": {"bar": "missed, with an error in a change of 1.18 J/m², against a bar of 0.45 and 1.44 for predicting no change", "least_change_taken_as_resolved": "1.45 J/m²"}, "contact potential": {"bar": "missed, with an error in a change of 0.41 eV, against a bar of 0.30 and 0.82 for predicting no change", "least_change_taken_as_resolved": "0.45 eV"}}}, "warnings": ["Nothing tests how far the two crystals would react in time, or whether this interface could be grown. Other faces, endings or oxygen contents can give very different values."], "substrate": {"formula": "HfN", "space_group": "Fm-3m", "lattice_lengths_A": [4.514, 4.514, 4.514], "face": "(100)", "cells_in_the_ending": 1, "outer_planes_before_relaxing": "HfN, HfN at 2.3 Å", "on_the_relaxed_bare_face": "each element's outermost atom lies at a depth of 0.0 Å for N and 0.2 Å for Hf", "bare_work_function_eV": 2.15}, "film": {"formula": "TiSi", "space_group": "Pnma", "lattice_lengths_A": [6.5, 3.627, 4.988], "face": "(210)", "cells_in_the_ending": 1, "outer_planes_before_relaxing": "Ti₂Si₂, Ti₂Si₂ at 0.7 Å, Ti₂Si₂ at 2.5 Å", "on_the_relaxed_bare_face": "each element's outermost atom lies at a depth of 0.0 Å for Si and 0.4 Å for Ti", "note": "The lattice lengths are the unstrained crystal's, and the bare levels the strained film's.", "bare_work_function_eV": 4.44}, "fit": "2 cells of TiSi(210) on 9 of HfN(100), with [001] along [011], in 91.7 Å² and 188 atoms; the film is strained by −1.7% and −4.0% in the plane and +1.3% along its normal", "values": {"work_of_separation_J_per_m2": 1.99, "shortest_distance_across_A": 2.17, "contact_potential_eV": 2.29}, "standard_errors": {}, "definitions": {"work_of_separation_J_per_m2": "The energy to part the interface into two relaxed slabs, with the film still strained.", "shortest_distance_across_A": "The shortest distance between an atom of the substrate and one of the film.", "contact_potential_eV": "The film's work function less the substrate's, on the bare faces that join."}, "search": ["the learned potential PET-MAD, with D3's dispersion, relaxed 32 placings, and has a work of separation of 1.97 J/m² for this one", "HfN ends, before relaxing and in one cell of its face, in HfN, HfN at 2.3 Å", "TiSi ends, before relaxing and in one cell of its face, in Ti₂Si₂, Ti₂Si₂ at 0.7 Å, Ti₂Si₂ at 2.5 Å"], "other_endings": [], "bonding": "shortest distance across 2.17 Å (Si–N, the film's atom first); contacts within 1.17 times their covalent radii and 0.7 Å of both atoms' shortest: Ti–N 2.2 per nm² at 2.41–2.69 Å, Si–Hf 8.7 per nm² at 2.62–3.25 Å, Ti–Hf 9.8 per nm² at 2.94–3.31 Å", "structure": {"cell_A": [[9.576, 0.0, 0.0], [0.0, 9.576, 0.0], [0.0, 0.0, 38.4]], "symbols": "Hf N Hf N Hf N Hf N Hf N Hf N Hf N Hf N Hf N Hf N Hf N Hf N Hf N Hf N Hf N Hf N Hf N Hf N Hf N Hf N Hf N Hf N Hf N Hf N Hf N Hf N Hf N Hf N Hf N Hf N Hf N Hf N Hf N Hf N Hf N Hf N Hf N Hf N Hf N Hf N Hf N Hf N Hf N Hf N Hf N Hf N Hf N Hf N Hf N Hf N Hf N Hf N Hf N Hf N Si Si Ti Ti Ti Ti Si Si Si Si Ti Ti Ti Ti Si Si Si Si Ti Ti Ti Ti Si Si Si Si Ti Ti Ti Ti Si Si Si Si Ti Ti Ti Ti Si Si Si Si Ti Ti Ti Ti Si Si Si Si Ti Ti Ti Ti Si Si Si Si Ti Ti Ti Ti Si Si Si Si Ti Ti Ti Ti Si Si Si Si Ti Ti Ti Ti Si Si", "substrate_atoms": 108, "positions_from_the_learned_potential_A": [[1.6, 1.6, 7.1], [0.01, 9.58, 6.9], [0.0, 9.57, 9.26], [1.6, 1.6, 9.24], [1.6, 1.6, 11.52], [0.0, 0.0, 11.52], [9.58, 0.01, 13.76], [1.59, 1.6, 13.77], [1.57, 1.6, 16.06], [0.0, 0.01, 16.1], [0.03, 0.02, 18.63], [1.57, 1.58, 18.21], [1.6, 4.79, 7.1], [0.01, 3.19, 6.9], [0.0, 3.19, 9.26], [1.6, 4.79, 9.24], [1.6, 4.79, 11.52], [0.0, 3.19, 11.52], [9.57, 3.19, 13.78], [1.59, 4.79, 13.8], [1.58, 4.78, 16.08], [9.57, 3.19, 16.16], [9.52, 3.23, 18.68], [1.57, 4.83, 18.38], [1.6, 7.98, 7.1], [0.01, 6.38, 6.9], [0.0, 6.38, 9.26], [1.6, 7.98, 9.24], [1.6, 7.98, 11.52], [0.0, 6.38, 11.52], [0.0, 6.38, 13.77], [1.59, 7.98, 13.75], [1.58, 7.99, 16.0], [0.01, 6.38, 16.11], [9.52, 6.41, 18.43], [1.6, 7.98, 18.15], [4.79, 1.6, 7.1], [3.2, 9.58, 6.9], [3.19, 9.57, 9.26], [4.79, 1.6, 9.24], [4.79, 1.6, 11.52], [3.19, 0.0, 11.52], [3.19, 0.0, 13.76], [4.79, 1.6, 13.74], [4.79, 1.61, 15.99], [3.18, 0.01, 16.09], [3.24, 9.53, 18.34], [4.78, 1.59, 18.15], [4.79, 4.79, 7.1], [3.2, 3.19, 6.9], [3.19, 3.19, 9.26], [4.79, 4.79, 9.24], [4.79, 4.79, 11.52], [3.19, 3.19, 11.52], [3.18, 3.19, 13.78], [4.79, 4.79, 13.74], [4.79, 4.78, 16.0], [3.17, 3.19, 16.11], [3.22, 3.15, 18.4], [4.79, 4.79, 18.19], [4.79, 7.98, 7.1], [3.2, 6.38, 6.9], [3.19, 6.38, 9.26], [4.79, 7.98, 9.24], [4.79, 7.98, 11.52], [3.19, 6.38, 11.52], [3.19, 6.38, 13.77], [4.79, 7.98, 13.73], [4.77, 7.98, 15.96], [3.18, 6.37, 16.11], [3.25, 6.36, 18.39], [4.76, 7.98, 18.14], [7.98, 1.6, 7.1], [6.39, 9.58, 6.9], [6.39, 9.57, 9.26], [7.98, 1.6, 9.24], [7.98, 1.6, 11.52], [6.38, 0.0, 11.52], [6.39, 0.01, 13.77], [7.98, 1.6, 13.79], [8.0, 1.59, 16.08], [6.39, 0.0, 16.07], [6.35, 9.55, 18.32], [7.97, 1.52, 18.35], [7.98, 4.79, 7.1], [6.39, 3.19, 6.9], [6.39, 3.19, 9.26], [7.98, 4.79, 9.24], [7.98, 4.79, 11.52], [6.38, 3.19, 11.52], [6.39, 3.19, 13.78], [7.98, 4.79, 13.75], [7.99, 4.77, 16.02], [6.4, 3.19, 16.11], [6.35, 3.21, 18.39], [7.99, 4.84, 18.17], [7.98, 7.98, 7.1], [6.39, 6.38, 6.9], [6.39, 6.38, 9.26], [7.98, 7.98, 9.24], [7.98, 7.98, 11.52], [6.38, 6.38, 11.52], [6.38, 6.38, 13.76], [7.98, 7.98, 13.73], [8.0, 7.99, 15.98], [6.39, 6.39, 16.07], [6.38, 6.47, 18.3], [8.02, 7.99, 18.1], [8.88, 5.8, 31.5], [0.27, 1.01, 31.5], [0.38, 3.47, 31.04], [8.77, 8.25, 31.04], [6.4, 6.35, 30.55], [7.54, 1.56, 30.55], [7.52, 4.09, 30.68], [6.42, 8.88, 30.68], [8.83, 3.18, 28.85], [0.32, 7.97, 28.85], [0.34, 0.9, 28.78], [8.81, 5.69, 28.78], [6.38, 3.78, 28.21], [7.55, 8.57, 28.21], [7.43, 1.49, 28.04], [6.51, 6.28, 28.04], [8.86, 0.57, 26.43], [0.29, 5.36, 26.43], [0.36, 7.87, 26.29], [8.8, 3.08, 26.29], [6.4, 1.16, 25.75], [7.54, 5.95, 25.75], [7.46, 8.46, 25.62], [6.48, 3.67, 25.64], [8.9, 7.55, 23.99], [0.27, 2.74, 24.07], [0.38, 5.24, 23.82], [8.77, 0.47, 23.84], [6.41, 8.13, 23.27], [7.55, 3.34, 23.35], [7.53, 5.85, 23.24], [6.44, 1.05, 23.14], [8.89, 4.97, 21.37], [0.29, 0.1, 21.44], [0.3, 2.63, 21.63], [8.86, 7.42, 21.46], [6.38, 5.57, 21.1], [7.61, 0.88, 20.85], [7.45, 3.31, 20.81], [6.56, 8.03, 20.67], [4.09, 5.8, 31.5], [5.06, 1.01, 31.5], [5.17, 3.47, 31.04], [3.98, 8.25, 31.04], [1.62, 6.35, 30.55], [2.75, 1.56, 30.55], [2.73, 4.09, 30.68], [1.63, 8.88, 30.68], [4.04, 3.18, 28.85], [5.11, 7.97, 28.85], [5.13, 0.9, 28.78], [4.02, 5.69, 28.78], [1.59, 3.78, 28.21], [2.77, 8.57, 28.21], [2.65, 1.49, 28.04], [1.72, 6.28, 28.04], [4.08, 0.57, 26.43], [5.08, 5.36, 26.43], [5.14, 7.87, 26.29], [4.01, 3.08, 26.29], [1.61, 1.16, 25.75], [2.75, 5.95, 25.75], [2.67, 8.46, 25.59], [1.69, 3.68, 25.66], [4.09, 7.52, 23.95], [5.07, 2.73, 24.02], [5.15, 5.24, 23.84], [4.01, 0.44, 23.83], [1.61, 8.11, 23.2], [2.76, 3.35, 23.39], [2.69, 5.85, 23.09], [1.64, 1.05, 23.25], [4.04, 4.92, 21.36], [5.1, 0.17, 21.28], [5.13, 2.66, 21.51], [3.98, 7.46, 21.38], [1.62, 5.34, 20.7], [2.69, 0.65, 21.08], [2.66, 3.07, 20.93], [1.68, 7.91, 20.29]], "relaxed_positions_A": [[1.6, 1.6, 7.1], [0.01, 9.58, 6.9], [0.0, 9.57, 9.26], [1.6, 1.6, 9.24], [1.6, 1.6, 11.52], [0.0, 0.0, 11.52], [9.58, 0.0, 13.76], [1.58, 1.6, 13.74], [1.56, 1.59, 16.02], [-0.01, 0.01, 16.08], [0.02, 0.01, 18.66], [1.56, 1.59, 18.19], [1.6, 4.79, 7.1], [0.01, 3.19, 6.9], [0.0, 3.19, 9.26], [1.6, 4.79, 9.24], [1.6, 4.79, 11.52], [0.0, 3.19, 11.52], [9.57, 3.19, 13.78], [1.59, 4.79, 13.77], [1.57, 4.78, 16.06], [9.57, 3.19, 16.14], [9.51, 3.21, 18.58], [1.57, 4.83, 18.34], [1.6, 7.98, 7.1], [0.01, 6.38, 6.9], [0.0, 6.38, 9.26], [1.6, 7.98, 9.24], [1.6, 7.98, 11.52], [0.0, 6.38, 11.52], [-0.0, 6.39, 13.77], [1.59, 7.98, 13.73], [1.58, 8.0, 15.99], [0.0, 6.38, 16.09], [9.52, 6.41, 18.4], [1.6, 7.98, 18.16], [4.79, 1.6, 7.1], [3.2, 9.58, 6.9], [3.19, 9.57, 9.26], [4.79, 1.6, 9.24], [4.79, 1.6, 11.52], [3.19, 0.0, 11.52], [3.18, 0.0, 13.78], [4.79, 1.59, 13.72], [4.77, 1.62, 15.98], [3.19, 0.01, 16.09], [3.22, 9.54, 18.33], [4.77, 1.59, 18.17], [4.79, 4.79, 7.1], [3.2, 3.19, 6.9], [3.19, 3.19, 9.26], [4.79, 4.79, 9.24], [4.79, 4.79, 11.52], [3.19, 3.19, 11.52], [3.19, 3.18, 13.79], [4.77, 4.79, 13.72], [4.8, 4.78, 15.98], [3.17, 3.19, 16.09], [3.19, 3.18, 18.35], [4.77, 4.78, 18.19], [4.79, 7.98, 7.1], [3.2, 6.38, 6.9], [3.19, 6.38, 9.26], [4.79, 7.98, 9.24], [4.79, 7.98, 11.52], [3.19, 6.38, 11.52], [3.19, 6.38, 13.78], [4.79, 7.98, 13.72], [4.77, 7.97, 15.96], [3.18, 6.37, 16.09], [3.25, 6.36, 18.36], [4.75, 7.98, 18.14], [7.98, 1.6, 7.1], [6.39, 9.58, 6.9], [6.39, 9.57, 9.26], [7.98, 1.6, 9.24], [7.98, 1.6, 11.52], [6.38, 0.0, 11.52], [6.38, 0.01, 13.78], [7.98, 1.6, 13.76], [8.0, 1.59, 16.04], [6.38, -0.0, 16.07], [6.36, 9.55, 18.31], [7.96, 1.53, 18.3], [7.98, 4.79, 7.1], [6.39, 3.19, 6.9], [6.39, 3.19, 9.26], [7.98, 4.79, 9.24], [7.98, 4.79, 11.52], [6.38, 3.19, 11.52], [6.38, 3.19, 13.79], [7.99, 4.78, 13.74], [7.98, 4.78, 16.01], [6.39, 3.19, 16.1], [6.36, 3.21, 18.36], [8.01, 4.83, 18.16], [7.98, 7.98, 7.1], [6.39, 6.38, 6.9], [6.39, 6.38, 9.26], [7.98, 7.98, 9.24], [7.98, 7.98, 11.52], [6.38, 6.38, 11.52], [6.38, 6.37, 13.77], [7.97, 7.98, 13.72], [8.02, 7.99, 15.98], [6.38, 6.39, 16.07], [6.37, 6.46, 18.35], [8.03, 8.0, 18.12], [8.9, 5.83, 31.53], [0.29, 1.04, 31.54], [0.4, 3.5, 31.08], [8.78, 8.29, 31.08], [6.42, 6.38, 30.59], [7.55, 1.59, 30.59], [7.54, 4.12, 30.72], [6.43, 8.91, 30.72], [8.84, 3.21, 28.89], [0.34, 8.0, 28.89], [0.36, 0.93, 28.82], [8.83, 5.72, 28.82], [6.4, 3.81, 28.25], [7.57, 8.6, 28.25], [7.45, 1.53, 28.08], [6.52, 6.31, 28.08], [8.88, 0.61, 26.47], [0.31, 5.39, 26.47], [0.37, 7.9, 26.33], [8.81, 3.11, 26.33], [6.42, 1.19, 25.79], [7.56, 5.98, 25.79], [7.47, 8.49, 25.64], [6.5, 3.7, 25.66], [8.92, 7.55, 24.03], [0.29, 2.75, 24.08], [0.4, 5.25, 23.87], [8.78, 0.48, 23.87], [6.43, 8.14, 23.29], [7.57, 3.33, 23.36], [7.55, 5.86, 23.26], [6.46, 1.06, 23.17], [8.88, 4.96, 21.4], [0.34, 0.1, 21.46], [0.32, 2.63, 21.61], [8.88, 7.42, 21.48], [6.37, 5.57, 21.16], [7.64, 0.87, 20.89], [7.45, 3.31, 20.79], [6.59, 8.01, 20.66], [4.11, 5.83, 31.53], [5.08, 1.04, 31.54], [5.19, 3.5, 31.08], [4.0, 8.29, 31.08], [1.63, 6.38, 30.59], [2.77, 1.59, 30.59], [2.75, 4.12, 30.72], [1.65, 8.91, 30.72], [4.06, 3.21, 28.89], [5.13, 8.0, 28.89], [5.15, 0.93, 28.82], [4.04, 5.72, 28.82], [1.61, 3.81, 28.25], [2.78, 8.6, 28.25], [2.66, 1.53, 28.08], [1.74, 6.31, 28.08], [4.09, 0.61, 26.47], [5.09, 5.39, 26.47], [5.16, 7.9, 26.33], [4.03, 3.11, 26.33], [1.63, 1.19, 25.79], [2.77, 5.98, 25.79], [2.68, 8.49, 25.61], [1.71, 3.7, 25.68], [4.1, 7.52, 23.98], [5.09, 2.74, 24.05], [5.18, 5.25, 23.84], [4.03, 0.45, 23.85], [1.63, 8.1, 23.21], [2.77, 3.34, 23.4], [2.7, 5.84, 23.09], [1.65, 1.04, 23.28], [4.03, 4.9, 21.33], [5.16, 0.16, 21.32], [5.16, 2.65, 21.54], [4.01, 7.46, 21.38], [1.6, 5.32, 20.7], [2.76, 0.61, 21.16], [2.68, 3.05, 20.92], [1.69, 7.95, 20.32]], "largest_force_eV_per_A": 0.027}, "run_times": ["structure search with the learned potential PET-MAD and D3 (188 atoms): 275 s on 16 vCPUs (AMD EPYC).", "r²SCAN+rVV10 relaxation of a slab in our DFT code, 3 runs (80 to 188 atoms): 35 to 568 s each on 16 vCPUs (AMD EPYC).", "r²SCAN+rVV10 single point of a slab in our DFT code (188 atoms): 873 s on 60 vCPUs (Intel Xeon).", "r²SCAN+rVV10 single point of a slab in our DFT code, 2 runs (80 to 108 atoms): 36 to 301 s each on 16 vCPUs (AMD EPYC)."]}